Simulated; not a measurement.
{"formula": "Cs3MnH6", "space_group": "Fm-3m", "property": "relaxed structure and formation energy", "method": {"name": "r²SCAN", "program": "dft", "known_error": "On magnetic metals in our tests, it missed measured formation enthalpies by 0.08 eV per atom and volumes by 2% on average. Its competing phases and elements may have used any of our builds. Put on one zero, their energies agreed within 0.13 meV per atom in nine of ten, but about one magnetic run in fifty ended in another state."}, "notes": ["A learned potential took the relaxation's first steps, and DFT finished it. No distortion of lower symmetry was looked for, except any that an order of spins or orbitals brings, so the crystal may be unstable against one.", "The hull is built from a list of measured and predicted phases of these elements, in the same method. Most of those were relaxed by a learned potential and then loosely by DFT, which in a few left the potential's cell as it was.", "In our tests the cohesive energies of 22 transition metals missed by 0.4 eV per atom on average, and a compound carries its elements' errors in proportion.", "The states at the Fermi level are averaged over about 0.1 eV.", "The formation energy leaves out zero-point energy, which matters with so much hydrogen.", "A label such as Cs1 counts that element's sites, in the structure's order.", "The formation energy is relative to bcc Cs, antiferromagnetic δ-Mn (lower in r²SCAN than its usual form) and H₂ molecules.", "Our list of phases has no other structure of this formula, so none was compared.", "r²SCAN can give a metal moments that are too large, or that the real one lacks, and can choose the wrong order."], "values": {"formation_energy_eV_per_atom": -0.191, "energy_above_hull_meV_per_atom": 49, "cohesive_energy_eV_per_atom": 2.12, "band_gap_eV": 0.0, "states_at_fermi_level_per_eV_per_atom": 0.22, "unenhanced_sommerfeld_coefficient_mJ_per_K2_per_mol_of_atoms": 0.52, "density_g_per_cm3": 3.81, "volume_Å3_per_atom": 20.04, "magnetic_order": "ferromagnetic", "kind_of_order_is_decided_in_this_method": true, "net_moment_μB_per_formula_unit": 4.0, "dimensions_of_bonding": 3, "is_polar": false, "nearest_neighbours_Å": {"Mn–H": 1.76, "Cs–H": 2.89}, "neighbours": {"Cs1": "6 H at 2.89 Å [CsH₆ octahedron]", "Cs2": "12 H at 3.33 Å [distorted CsH₁₂ cuboctahedron]", "Mn": "6 H at 1.76 Å [MnH₆ octahedron]", "H": "1 Mn at 1.76 Å and 5 Cs (1 at 2.89 and 4 at 3.33 Å)"}, "lowest_mixture_of_other_formulas": [{"formula": "Cs2MnH6", "space_group": "Fm-3m", "share_of_atoms": 0.45, "formation_energy_eV_per_atom": -0.221, "structure_is_by_analogy": true}, {"formula": "Cs3MnH5", "space_group": "I4/mcm", "share_of_atoms": 0.45, "formation_energy_eV_per_atom": -0.256, "structure_is_from": "the Materials Project"}, {"formula": "CsH", "space_group": "Fm-3m", "share_of_atoms": 0.1, "formation_energy_eV_per_atom": -0.26, "structure_is_from": "the Materials Project"}], "energy_above_that_mixture_meV_per_atom": 49}, "structure": {"cell": {"a": 9.29}, "sites": [["Cs", "4a", 0, 0, 0], ["Cs", "8c", 0.25, 0.25, 0.25], ["Mn", "4b", 0.5, 0.5, 0.5], ["H", "24e", 0.3106, 0, 0]], "relaxed_in": "r²SCAN", "before_relaxation": {"source": "a calculated one from the Alexandria database", "space_group": "Fm-3m", "cell": {"a": 9.126}, "sites": [["Cs", "4a", 0, 0, 0], ["Cs", "8c", 0.25, 0.25, 0.25], ["Mn", "4b", 0.5, 0.5, 0.5], ["H", "24e", 0.316, 0, 0]]}}, "notes_on_the_results": {"notes": ["The relaxed crystal is itself among the listed phases, one from Alexandria.", "Its electrons could fill whole bands, but these overlap the next by at least 1.00 eV."]}, "run_times": {"relaxation_and_ground_state": ["The learned potential PET-OMat, first guess at the structure, which DFT may not use (10 atoms): 9 s on 4 vCPUs (AMD EPYC).", "r²SCAN single point, 3 runs (10 atoms, spin-polarised): from 5 s (6×6×6 k-mesh, light settings) to 39 s (8×8×8 k-mesh) on 4 vCPUs, summing to 50 s.", "r²SCAN single point, 3 runs (20 atoms, spin-polarised): from 21 s to 65 s (both of those: 108 k-points, light settings) on 16 vCPUs, summing to 1.9 min.", "r²SCAN relaxation, 3 runs (spin-polarised): from 11 s (10 atoms, 6×6×6 k-mesh, 2 steps) to 33 s (20 atoms, 108 k-points, 4 steps) on 16 vCPUs (Intel Xeon), summing to 73 s.", "r²SCAN single point, 4 runs (10 atoms): from 3 s (6×6×6 k-mesh, light settings) to 13 s (6×6×6 k-mesh, spin-polarised, light settings) on 4 vCPUs, summing to 34 s.", "r²SCAN single point, 5 runs (20 atoms, spin-polarised): from 8 s to 18 s (both of those: 108 k-points, light settings) on 16 vCPUs (Intel Xeon), summing to 64 s.", "r²SCAN relaxation (10 atoms, 6×6×6 k-mesh, spin-polarised, 6 steps): 6 s on 16 vCPUs (AMD EPYC).", "r²SCAN single point with band energies (10 atoms, 432 k-points, bands at 45 k-points, spin-polarised): 11 s on 16 vCPUs (Intel Xeon).", "r²SCAN single point with band energies (10 atoms, 432 k-points, bands at 4 k-points, spin-polarised): 15 s on 4 vCPUs (Intel Xeon).", "Together these used 79 vCPU-minutes."]}}